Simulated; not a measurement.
{"formula": "TiMoRh6", "space_group": "P4/mmm", "property": "electric field gradients and quadrupole couplings", "method": {"name": "r²SCAN", "program": "dft", "known_error": "In our tests on 74 crystals, 83 quadrupole couplings of various elements lay typically 10% from the measured ones, and within 25% four times in five, though small ones can be far off."}, "notes": ["The gradients are for atoms at rest. Vzz is the tensor's principal value of largest size. A coupling is the size of eQVzz/h, for the isotope's tabulated quadrupole moment Q (Stone, IAEA, INDC(NDS)-0833, 2021). A site's number counts its element's sites in the structure's order."], "caution": "Some of these results are doubtful; see the notes after them.", "values": {"sites": {"Ti": {"Vzz_1e21_V_per_m2": -0.21, "asymmetry": 0.0, "Vzz_axis": "along c", "isotope": "49Ti", "quadrupole_coupling_size_MHz": 1.23, "highest_NQR_line_MHz": 0.264}, "Mo": {"Vzz_1e21_V_per_m2": 0.54, "asymmetry": 0.0, "isotope": "95Mo", "quadrupole_coupling_size_MHz": 0.288, "highest_NQR_line_MHz": 0.087}, "Rh1": {"Vzz_1e21_V_per_m2": -2.62, "asymmetry": 0.24}, "Rh2": {"Vzz_1e21_V_per_m2": -2.91, "asymmetry": 0.11}}}, "structure": {"cell": {"a": 5.404, "c": 3.828}, "sites": [["Ti", "1a", 0, 0, 0], ["Mo", "1c", 0.5, 0.5, 0], ["Rh", "2f", 0, 0.5, 0], ["Rh", "4k", 0.252, 0.252, 0.5]], "relaxed_in": "r²SCAN", "starting_structure": "a calculated one from the Alexandria database"}, "ground_state": {"method": "r²SCAN", "program": "dft", "energy_above_hull_meV_per_atom": 0, "magnetic_order": "none"}, "notes_on_the_results": {"notes": ["At Ti, a coarser mesh of k-points changes the gradient by 13%.", "At Mo, Rh1 and Rh2, a coarser mesh of k-points may change the gradient by up to a quarter, or by 0.04 × 10²¹ V/m² where it is small."]}, "run_times": {"this_property": ["r²SCAN single point with electric field gradients (8 atoms, 3,388 k-points): 15 s on 16 vCPUs (AMD EPYC).", "r²SCAN single point with electric field gradients (8 atoms, 1,584 k-points): 26 s on 4 vCPUs (Intel Xeon).", "Together these used 5.7 vCPU-minutes."]}}